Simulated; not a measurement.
{"formula": "LaRhO3", "space_group": "Pnma", "property": "point defect", "of": {"defect": "Rh vacancy"}, "method": {"name": "r²SCAN supercell at one k-point, searched from several starting structures in PBEsol, corrected for its size, and set against HSE06's band edges", "program": "VASP 6.6.1, with our DFT code for the band edges and the permittivity, and pydefect 0.10.1 for the correction", "known_error": "This sort of defect wasn't checked systematically, but donors' levels deeper than 0.1 eV were 0.4 eV from measured ones on average, and anion vacancies' 0.6 eV, and localised holes were up to 0.8 eV too deep; formation energies were 0.5 eV off for Schottky and Frenkel pairs, nearly all in halides, and a like calculation of neutral oxygen vacancies was 0.8 eV off."}, "notes": ["Charges from +1 to −3 were calculated, in a supercell of 80 atoms whose images lie 11.0 Å apart. There, at one mean-value k-point, away from Γ, VASP relaxed 28 defect structures with PBEsol, and then, with r²SCAN, the best at each charge that the defect held. A relaxation stops, often at its first step in the second functional, once it is predicted to gain under 4 meV more in the first or 8 meV in the second, and that gain is counted. One that runs out of steps may have up to 50 meV left. The size correction (after Kumagai and Oba) uses a static permittivity of 21 to 22 by axis.", "At a charge of −1 or above, the vacancy's holes can bond the anions around it in many ways. So further starting structures brought those anions together, or moved one towards the empty site. The most promising new structures, if any, were also relaxed in r²SCAN, and count where it finds them clearly lower. A still lower one isn't ruled out."], "caution": "Some of these results are doubtful; see the notes after them.", "values": {"host_band_gap_eV": 2.13, "stable_charges": [-1, -2, -3], "further_charges_may_be_stable": true, "transition_levels": [{"charges": "-1/-2", "above_valence_band_eV": null, "below_conduction_band_eV": null}, {"charges": "-2/-3", "above_valence_band_eV": 0.46, "below_conduction_band_eV": 1.67, "kind": "hole localised at the defect"}], "formation_energy_with_fermi_level_at_valence_band_top_eV": {"-1": null, "-2": 3.26, "-3": 3.73}, "formation_energy_with_fermi_level_in_mid_gap_eV": 0.53, "growth_for_these_energies": {"favours_the_defect": "most", "chemical_potentials_from_elements_at_0_K_eV": {"Rh": -1.09}, "in_equilibrium_with": ["O₂ gas at 1000 K and 1 bar", "solid La₂O₃ from the Materials Project"]}, "opposite_growth": {"chemical_potentials_from_elements_at_0_K_eV": {"Rh": 0.0}, "in_equilibrium_with": ["elemental Rh"], "adds_to_formation_energy_eV": 1.09}, "unpaired_electrons": {"-2": 1, "-3": 0}}, "structure": {"cell": {"a": 5.751, "b": 7.904, "c": 5.516}, "sites": [["La", "4c", 0.0616, 0.25, 0.4843], ["Rh", "4a", 0, 0, 0], ["O", "4c", 0.4759, 0.25, 0.5966], ["O", "8d", 0.2004, 0.5493, 0.6951]], "relaxed_in": "r²SCAN", "starting_structure": "a measured one from the Crystallography Open Database"}, "ground_state": {"method": "r²SCAN", "program": "our DFT code", "energy_above_hull_meV_per_atom": 0, "magnetic_order": "none"}, "notes_on_the_results": {"notes": ["Aligned by the mean electrostatic potential, HSE06's valence-band top lies 1.00 eV below r²SCAN's, and its conduction-band bottom 0.32 eV above r²SCAN's, whose gap is 0.81 eV with the supercell's settings. Unless it is said below, a deep level stays put while those edges move, so its depth changes by that edge's shift.", "The level (−1/−2) isn't given: a further hole may well be held like the one before it, but this method can't show how deeply. At the level (−2/−3) the hole is localised on a single Rh (one with 6 O neighbours). Its energy is taken from the orbital that it empties, in the distorted cell with that orbital filled, since r²SCAN would spread it out, and moves with the valence-band top from r²SCAN to HSE06. In our tests holes that spread this far over their neighbours came out 0.2 to 0.3 eV too deep in a cell of the usual size. It isn't known whether the defect can turn positive.", "At a charge of −3, its 6 nearest O (at first 2.07 Å away) move about 0.1 Å outwards. At a charge of −2 the defect has the localised hole. 49% of its orbital is on one Rh. The Rh's 6 bonds to O, of 2.05 Å, shorten by between 0.01 and 0.05 Å.", "The following capture's numbers are only for information, and aren't settled, since the carrier is loosely trapped, and in GaN such a one's emission came out 0.8 eV too low. At a charge of −2 the defect can capture an electron from the conduction-band bottom, which frees 1.67 eV. The atoms then move, by 1.9 amu^½ Å in mass-weighted distance, and give 0.52 eV to phonons, so the emission peaks at 1.15 eV. Of that relaxation, 0.35 eV is the correction for the cell's size, mostly for the ions' polarisation beyond it. The motion and its forces are only those within the cell. By the forces that set off that motion, the phonons' mean energy is 57 meV, and so the Huang–Rhys factor is 9.1. That makes the band 0.41 eV wide at half its height in the cold, and 0.45 eV at 300 K. The two states' parabolas cross 0.63 eV up, which is the classical barrier to capture without light. Any error in HSE06's gap passes into these energies.", "Whether a charge more positive than −1 is stable isn't known, since that turns on an energy that this method can't give.", "These numbers aren't settled, and are only for information. With the Fermi level at the valence-band top, the formation energy came out at 2.99 eV or less at a charge of 0 and 3.04 eV or less at −1. A bound isn't a run's energy, but that of the next charge with a weakly bound carrier added.", "O₂ is taken as no richer than at 1000 K and 1 bar, and all else is at 0 K. With the Fermi level less than 0.89 eV below the conduction-band bottom its energy is below zero, so it would form until it had pushed the Fermi level back.", "The remaining notes are on the crystal's structure and ground state.", "Learned potentials relaxed some other structures of this formula and put them higher, and DFT didn't calculate them, so one may still be lower.", "In our tests on compounds of Rh, Ir, Pd, Pt or Au with oxygen or a halogen, so narrow a gap in r²SCAN was typically 45 to 65% narrower than HSE06's, which may itself be too wide."]}, "run_times": {"this_property": ["Our DFT code, r²SCAN single point (20 atoms, 36 k-points): 9 s on 4 vCPUs (AMD EPYC).", "Our DFT code, HSE06 single point with band energies (20 atoms, 64 k-points, bands at 1 k-point): 3.4 min on 16 vCPUs (AMD EPYC).", "Our DFT code, r²SCAN single point with band energies (20 atoms, 90 k-points, bands at 4 k-points): 16 s on 4 vCPUs (AMD EPYC).", "Our DFT code, r²SCAN DFPT Γ-point phonons, permittivity and Born charges with their ground state (20 atoms, 96 k-points, further k-points of its own for the field's response): 2.0 min on 16 vCPUs (AMD EPYC).", "pydefect, finite-size charge corrections, 34 runs: 2 to 4 s each on 4 vCPUs (AMD EPYC), summing to 90 s.", "Its runs, timed or not, include those on the perfect crystal, and any on an element, but not those behind its hull of competing phases."]}}